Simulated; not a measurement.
{"step": "SiCl4* → SiCl3* + Cl*", "face": "δ-Ni₂Si(100)", "about": "Part of a network of reactions for the thermal atomic layer deposition of Ni2Si on itself. The slab was cut from the crystal at rev-vdW-DF2's lattice (a = 5.016, b = 3.715, c = 7.040 Å), and is 6.9 Å thick, with its lowest 44% of atoms held and Ni outermost. In rev-vdW-DF2 it had the lowest surface energy, by only 1 to 3%, of 57 endings of 9 low-index faces that aren't polar, each in its smallest cell, at chemical potentials midway between those of the film's equilibria with its two neighbouring solids. In rev-vdW-DF2's tests of this slab with Cl, CO and an adatom, a finer k-mesh than the energies' moved an energy of adsorption by up to 0.007 eV (0.5%), a wider cell (where the site was the same) by 0.009 eV (0.7%), and more held layers by 0.07 eV (5.0%), where the percentages are of those energies' mean size. The film is taken to be this form of the crystal, though it may grow in another, or be amorphous.", "method": "Plane-wave PAW DFT in our DFT code. rev-vdW-DF2 made the structures and vibrations, from starts that learned potentials proposed, and r²SCAN+rVV10, optB88-vdW and RPBE are single points on those structures. optB88-vdW is close kin to rev-vdW-DF2, so their agreement shows little, and RPBE has no dispersion, so it binds large fragments too weakly. A star marks what is adsorbed. Each fragment is alone in its cell on a clean face, where a film that grows is crowded and rough. Energies are electronic, with no zero-point energy unless they say so. The slab is Ni48Si24, with its lowest 32 atoms held, in a cell of 1.05 nm² by 25 Å, with a dipole correction. Its k-mesh is 2×2 shifted for structures and 3×3 for energies, which are extrapolated from a Gaussian smearing of 0.2 eV. Each energy had a search for lower electronic states. rev-vdW-DF2's also tested for a magnet, and the other methods have spin only where it found one. Wavenumbers are with the slab held still, so by the reduced mass the stretch of a bond to one of its atoms is too low, by up to about half where that atom is much the lighter. Reactants and products are each at their lowest found, and apart, from runs that aren't among those timed here. For a metal complex that any cycle doses, a whole silane, H2, O2, O3 and N2O, that is only among the forms in which it lands from the gas. Free molecules and solids were relaxed in rev-vdW-DF2 too, in cells and meshes of their own, and each method has one cutoff for them and the slab. Atoms count as bonded within 1.22 times the sum of their covalent radii plus 0.1 Å, and hollows of different stacking aren't told apart.", "search": "The learned potential PET-MAD began 18 scans and 40 guesses with the bonds half made, and refined the lowest, which it also tried at 24 other places. Another learned potential climbed from 32 copies of the lowest tops. DFT tried 3 of the lowest paths, and a lower one may exist. Moves between sites and conformers are taken to be faster than the step. One calculator jumped between all these structures, which is the likely cause of any warning on its trajectory's energy.", "known_errors": ["Against 15 barriers of small molecules on Ru, Rh, Ir and NiAl, derived from measurements (three are those of functionals that match molecular beams, one of them RPBE), the mean absolute error was 0.41 eV (46% of the mean size) in rev-vdW-DF2, 0.50 (55%) in r²SCAN+rVV10, 0.35 (39%) in optB88-vdW and 0.16 (18%) in RPBE. On average rev-vdW-DF2 put the 7 from the gas 0.56 eV (77%) too low, the 5 splittings on the surface 0.29 eV (31%) too low and the 3 recombinations 0.28 eV (22%) too high. In rev-vdW-DF2, 29 differences between them of over 0.2 eV (0.87 on average) were 58% off, and 86% had the right sign. So rev-vdW-DF2 missed our pass mark (0.2 eV and 25%, with differences under 50% off and 85% right in sign). RPBE met it. Trends between faces are barely tested. No measured case had a halogen, a precursor or a large ligand, or was on Mo or a silicide.", "A random 162 steps were searched again on PET-MAD alone, about three times as hard and from another seed. In rev-vdW-DF2 its top was over 0.1 eV lower (about 14% of a typical barrier) in 24, and that much higher in 11. Only 10 of the lower ones were converged saddles that lead to the products, and those were at most 0.5 eV lower.", "As a test of the program alone, VASP made r²SCAN+rVV10 single points on the same structures for 1099 steps of smaller fragments without spin. Its barriers differed from our DFT code's by a mean 0.004 eV (0.6% of their mean size), and by at most 0.03."], "outcome": "The top is a saddle that was converged on DFT's forces, with a negative curvature along its mode. DFT relaxations from its two sides gave the structures before and after it. Those could stop at 0.05 eV/Å, so either may be a shelf and no true minimum. The saddle's mode hardly changes the reacting Si–Cl distance, so it's mainly another motion, such as a turn, a slide or an approach to the slab.", "top_above_the_reactants_eV": {"rev-vdW-DF2": 0.4, "r²SCAN+rVV10": 0.45, "optB88-vdW": 0.44, "RPBE": 0.5, "range": "0.10 eV, 22% of their mean size (0.05 eV without RPBE)"}, "top_above_the_free_molecule_eV": {"rev-vdW-DF2": -0.55, "r²SCAN+rVV10": -0.7, "optB88-vdW": -0.55, "RPBE": 0.59, "range": "1.29 eV, 216% of their mean size (0.15 eV without RPBE)", "signs": "differ, but only by RPBE's"}, "reaction_energy_eV": {"rev-vdW-DF2": -1.15, "r²SCAN+rVV10": -1.18, "optB88-vdW": -1.1, "RPBE": -1.02, "range": "0.16 eV, 14% of their mean size (0.08 eV without RPBE)", "signs": "agree"}, "rates": {"about": "By transition-state theory, at kT/h over the highest in free energy of the top and the two sides, with no tunnelling, diffusion or count of equivalent paths. Where two fragments meet, a constant is per site, and is to be multiplied by both coverages. The adsorbate's atoms vibrate harmonically on a rigid slab, with imaginary modes and those under 50 cm⁻¹ raised to that, which understates the entropy of what is loosely bound.", "°C": [200, 300, 400], "forward": {"rev-vdW-DF2_zero_point_change_to_the_top_eV": -0.02, "rev-vdW-DF2_prefactor_over_the_top_at_300_°C_per_s": "2.8e+12", "log10_rate_constant_per_s": {"rev-vdW-DF2": [8.4, 9.1, 9.6], "r²SCAN+rVV10": [7.9, 8.7, 9.3], "optB88-vdW": [8.0, 8.8, 9.3], "RPBE": [7.3, 8.2, 8.8], "range": [1.1, 0.9, 0.8], "range_without_RPBE": [0.5, 0.4, 0.3]}}, "backward": {"rev-vdW-DF2_zero_point_change_to_the_top_eV": 0.0, "rev-vdW-DF2_prefactor_over_the_top_at_300_°C_per_s": "2.6e+12", "log10_rate_constant_per_s": {"rev-vdW-DF2": [-4.1, -1.2, 0.8], "r²SCAN+rVV10": [-4.9, -1.9, 0.2], "optB88-vdW": [-4.0, -1.1, 0.9], "RPBE": [-3.9, -1.0, 1.0], "range": [1.0, 0.9, 0.8], "range_without_RPBE": [0.9, 0.8, 0.7]}}, "from_the_gas": {"about": "Of an ideal gas that is trapped at every collision, and then either leaves or takes this step, on 15 sites a nm².", "collisions_per_site_and_s_at_10_Pa": [6200.0, 5600.0, 5200.0], "log10_chance_per_collision": {"rev-vdW-DF2": [0.0, -0.1, -0.2], "r²SCAN+rVV10": [0.0, 0.0, 0.0], "optB88-vdW": [0.0, -0.1, -0.2], "RPBE": [-10.6, -9.3, -8.3], "range": [10.6, 9.3, 8.3], "range_without_RPBE": [0.0, 0.1, 0.2]}}}, "in_rev-vdW-DF2": {"apart": {"SiCl4*": "Cl to 1 Ni (×2)", "Cl*": "Cl to 2 Ni", "SiCl3*": "Si to 2 Ni; Cl to 1 Ni"}, "along_the_path": {"before": {"eV_against_the_top_on_the_structures_mesh": -0.35, "parting_Si2–Cl3_Å": 2.07, "bonded": "Cl to 1 Ni (×2)"}, "top": {"eV_against_the_top_on_the_structures_mesh": 0.0, "parting_Si2–Cl3_Å": 2.08, "bonded": "Cl to 1 Ni (×3); Si to 1 Ni"}, "after": {"eV_against_the_top_on_the_structures_mesh": -1.07, "parting_Si2–Cl3_Å": 3.17, "bonded": "Cl to 1 Ni (×2); Si to 1 Ni; Cl to 2 Ni"}}, "at_the_top": {"bonds_to_the_slab_Å": {"Cl1–Ni(s)": [2.54], "Si2–Ni(s)": [2.84], "Cl3–Ni(s)": [2.31], "Cl5–Ni(s)": [2.3]}, "own_bonds_Å": {"Cl1–Si2": 2.08, "Si2–Cl3": 2.08, "Si2–Cl4": 2.06, "Si2–Cl5": 2.11}, "bader_charge_e": -0.12, "bader_charges_e": {"Cl1": -0.69, "Si2": 2.65, "Cl3": -0.69, "Cl4": -0.71, "Cl5": -0.68}, "work_function_eV": {"clean": 4.95, "with_it": 4.6}, "d_band_centre_of_the_bonded_atoms_when_clean_eV": -1.43, "largest_move_of_a_slab_atom_Å": 0.3, "wavenumbers_cm-1": "87i 39 47 57 77 85 126 160 173 211 225 313 493 511 524", "structure_Å": "Cl1 0.00 0.00 2.06; Si2 -1.70 -1.08 2.59; Cl3 -1.56 -3.13 2.31; Cl4 -1.65 -0.93 4.65; Cl5 -3.60 -0.23 2.26; Ni(s) 0.22 -0.60 -0.39; Ni(s) -1.57 -2.44 0.10; Ni(s) -4.17 0.06 0.04"}}, "notes": ["SiCl4* is taken as it lands from the gas, with no full bond from its Si to the slab. A form with one may be much lower, and may be the one in which it lands on another face."], "run_times": ["a search for a fragment's poses with the learned potential PET-MAD (77 atoms): 363 s on 16 vCPUs (AMD EPYC).", "a search for a step's saddles with the learned potential PET-MAD (77 atoms): 1,602 s on 16 vCPUs (Intel Xeon).", "rev-vdW-DF2 search for a saddle and its ends in our DFT code, with the learned potential PET-MAD choosing the steps, 2 runs (77 atoms): 416 to 431 s each on 16 vCPUs (AMD EPYC).", "rev-vdW-DF2 relaxation of a slab in our DFT code (72 atoms): 23 s on 16 vCPUs (AMD EPYC).", "rev-vdW-DF2 single point on a slab in our DFT code, with a search for lower electronic states, 3 runs (72 to 77 atoms): 17 to 418 s each on 16 vCPUs (AMD EPYC).", "r²SCAN+rVV10 single point on a slab in our DFT code, with a search for lower electronic states, 2 runs (72 to 77 atoms): 100 to 159 s each on 16 vCPUs (AMD EPYC).", "optB88-vdW single point on a slab in our DFT code, with a search for lower electronic states, 2 runs (72 to 77 atoms): 37 to 175 s each on 16 vCPUs (AMD EPYC, Intel Xeon).", "RPBE single point on a slab in our DFT code, with a search for lower electronic states, 2 runs (72 to 77 atoms): 30 to 32 s each on 16 vCPUs (AMD EPYC).", "searches for saddles and their ends with a learned potential, and not DFT (77 atoms): 18 s on one shared H100.", "rev-vdW-DF2 force constants of an adsorbate by finite differences in our DFT code (77 atoms): 394 s on 16 vCPUs (AMD EPYC)."]}